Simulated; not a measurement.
{"formula": "RbK2AgO2", "space_group": "Pnnm", "property": "effective masses", "method": {"name": "r²SCAN without spin–orbit coupling or phonons, as the bare bands' conductivity masses, averaged over each edge's carriers at 300 K", "program": "The DFT code and BoltzTraP2 26.3.1", "known_error": "We have no test on bands as narrow as its holes', whose masses depend strongly on the functional, and whose real carriers often hop as small polarons, while in our tests the electrons' masses of 12 semiconductors were 8% off HSE06's."}, "notes": ["A carrier's mass is the harmonic mean over directions.", "The distance to the next band is the least at one k-point, among the states within 0.1 eV of the edge.", "Coordinates of k are in the reciprocal axes of the conventional cell.", "The remaining notes are on the crystal's structure and ground state.", "r²SCAN puts Cu's and Ag's filled d levels too high, so such a compound's gap is typically 0.8 to 1.5 eV too narrow, and can close."], "values": {"electron_mass_mₑ": 0.9, "electron_masses_by_direction_mₑ": {"along b": 0.68, "along a": 1.0, "along c": 1.1}, "electron_density_of_states_mass_mₑ": 0.89, "effective_density_of_conduction_states_at_300_K_per_cm3": 2.1e+19, "conduction_bottom_at": "Γ", "distance_to_the_next_conduction_band_eV": 0.7, "hole_mass_mₑ": 11, "hole_masses_by_direction_mₑ": {"along a": 9.9, "along b": 12, "along c": 12}, "hole_density_of_states_mass_mₑ": 20, "effective_density_of_valence_states_at_300_K_per_cm3": 2.2e+21, "valence_top_at": "zone-boundary point k = (0, 0.5, 0.5)", "distance_to_the_next_valence_band_eV": 0.0}, "structure": {"cell": {"a": 5.861, "b": 11.004, "c": 4.338}, "sites": [["Rb", "2a", 0, 0, 0], ["K", "4g", 0.3908, 0.2408, 0], ["Ag", "2c", 0, 0.5, 0], ["O", "4g", 0.2448, 0.629, 0]], "relaxed_in": "r²SCAN", "starting_structure": "a calculated one, made by putting other elements into a structure from the Materials Project or the Crystallography Open Database and relaxing it with the learned potential PET-OMat"}, "ground_state": {"method": "r²SCAN", "program": "dft", "energy_above_hull_meV_per_atom": 5, "magnetic_order": "none"}, "notes_on_the_results": {"notes": ["Two bands meet at the valence top, to within 5 meV."]}, "run_times": {"this_property": ["r²SCAN single point with band energies, 3 runs (12 atoms, 32 k-points): from 12 s (bands at 1 k-point) to 20 s (bands at 46 k-points) on 4 vCPUs (Intel Xeon), summing to 46 s.", "r²SCAN single point with band energies, 4 runs (12 atoms, 32 k-points): from 13 s (bands at 247 k-points) to 16 s (bands at 320 k-points) on 16 vCPUs (Intel Xeon), summing to 58 s.", "BoltzTraP2, band interpolation and Boltzmann transport (12 atoms, 6 bands, 515 irreducible k-points): 18 s on 4 vCPUs (AMD EPYC).", "Together these used 20 vCPU-minutes."]}}